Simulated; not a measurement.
{"formula": "Na2ICl", "space_group": "R-3m", "property": "relaxed structure and formation energy", "method": {"name": "r²SCAN+rVV10", "program": "dft"}, "notes": ["A learned potential took the relaxation's first steps, and DFT finished it. No distortion of lower symmetry was looked for, except any that an order of spins or orbitals brings, so the crystal may be unstable against one.", "The values with spin–orbit coupling rest on a further run, with no atom moved. All the others leave it out.", "The hull is built from a list of measured and predicted phases of these elements, in the same method. Most of those were relaxed by a learned potential and then loosely by DFT, which in a few left the potential's cell as it was.", "The formation energy is relative to bcc Na, solid I₂ and Cl₂ molecules.", "Our list of phases has no other structure of this formula, so none was compared.", "The gap of a halide in r²SCAN+rVV10 is typically 25 to 35% too narrow, by our tests.", "With spin–orbit coupling a gap in r²SCAN+rVV10 is usually too narrow, so it needn't be nearer the real one than the gap without."], "values": {"formation_energy_eV_per_atom": -1.774, "energy_above_hull_meV_per_atom": 36, "cohesive_energy_eV_per_atom": 3.03, "band_gap_eV": 3.82, "gap_is_direct": true, "least_direct_gap_eV": 3.82, "density_g_per_cm3": 3.2, "volume_Å3_per_atom": 26.99, "magnetic_order": "none", "formation_energy_with_spin_orbit_eV_per_atom": -1.766, "band_gap_with_spin_orbit_eV": 3.47, "least_direct_gap_with_spin_orbit_eV": 3.47, "dimensions_of_bonding": 3, "is_polar": false, "nearest_neighbours_Å": {"Na–Cl": 2.88, "Na–I": 3.13}, "neighbours": {"Na": "3 Cl at 2.88 Å and 3 I at 3.13 Å [NaCl₃I₃ octahedron, angles 85 to 95°]", "I": "6 Na at 3.13 Å", "Cl": "6 Na at 2.88 Å"}, "shortest_distances_of_other_pairs_Å": {"Na–Na": 3.88}, "lowest_mixture_of_other_formulas": [{"formula": "NaCl", "space_group": "Fm-3m", "share_of_atoms": 0.5, "formation_energy_eV_per_atom": -2.147, "structure_is_from": "the Materials Project"}, {"formula": "NaI", "space_group": "Fm-3m", "share_of_atoms": 0.5, "formation_energy_eV_per_atom": -1.472, "structure_is_from": "the Materials Project"}], "energy_above_that_mixture_meV_per_atom": 36}, "structure": {"cell": {"a": 4.248, "c": 20.729}, "sites": [["Na", "6c", 0, 0, 0.2393], ["I", "3a", 0, 0, 0], ["Cl", "3b", 0, 0, 0.5]], "relaxed_in": "r²SCAN+rVV10", "before_relaxation": {"source": "a calculated one from the Alexandria database", "space_group": "R-3m", "cell": {"a": 4.327, "c": 21.25}, "sites": [["Na", "6c", 0, 0, 0.2399], ["I", "3a", 0, 0, 0], ["Cl", "3b", 0, 0, 0.5]]}}, "notes_on_the_results": {"notes": ["Through its 3 I and 3 Cl, Na shares edges with 12 Na, and corners with 6 Na (Na–Cl/I–Na 180°).", "The relaxed crystal is itself among the listed phases, one from Alexandria.", "No moments survive from a start with parallel spins.", "The band gap is direct, at Γ."], "on_the_method": {"known_error": "On compounds with a large volume per atom in our tests, it missed measured formation enthalpies by 0.06 eV per atom and volumes by 1.7% on average. Its competing phases and elements may have used any of our builds. Put on one zero, their energies agreed within 0.13 meV per atom in nine of ten, but about one magnetic run in fifty ended in another state."}}, "run_times": {"relaxation_and_ground_state": ["The learned potential PET-MAD, first guess at the structure, which DFT may not use (4 atoms): 11 s on 4 vCPUs (Intel Xeon).", "r²SCAN+rVV10 single point, 3 runs (4 atoms): from 5 s (64 k-points) to 8 s (108 k-points, spin-polarised) on 4 vCPUs (Intel Xeon), summing to 19 s.", "r²SCAN+rVV10 relaxation (4 atoms, 108 k-points, 5 steps): 8 s on 4 vCPUs (Intel Xeon).", "r²SCAN+rVV10 single point with band energies, 2 runs (4 atoms, 108 k-points): 5 s (bands at 3 k-points) and 6 s (bands at 68 k-points) on 4 vCPUs (Intel Xeon).", "r²SCAN+rVV10+SOC single point with band energies (4 atoms, 64 k-points, bands at 8 k-points): 7 s on 4 vCPUs (Intel Xeon).", "r²SCAN+rVV10+SOC single point with band energies (4 atoms, 64 k-points, with a search for the band edges over many further k-points): 4 s on 16 vCPUs (AMD EPYC).", "Together these used 4.8 vCPU-minutes."]}}